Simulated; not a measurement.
{"property": "capture of carriers at a defect's level", "host": "wurtzite GaN", "formula": "GaN", "space_group": "P6_3mc", "defect": "P on a site of N next to an interstitial N", "symbol": "P_N–N_i", "level": "(+2/+1)", "method": "Every value is calculated by DFT, and not measured, in our plane-wave PAW DFT code. Each is under its method's name: the screened hybrid HSE06; DD-r²SCAN, which is r²SCAN with a share of 1/ε∞ = 0.184 of unscreened exact exchange; the middle-range hybrid HISS; or plain r²SCAN, whose gap is too narrow. The cell has 156 sites, on r²SCAN's lattice, with one mean-value k-point and smooth cutoffs centred on 480 eV (HSE06 and HISS) and 510 eV (DD-r²SCAN and r²SCAN). Each charge's start came from a search of many sites, shapes and spins in r²SCAN and HSE06, on an earlier build, or from further HSE06 relaxations that bettered it. HSE06 relaxed those starts. To find two states that a downhill path joins, one charge's structure is then given the other charge and relaxed. Each method relaxed both states at those spins, and followed each along the line through the minima, with closed shells kept unpolarised. Lower electronic states were searched for at both minima's structures, and not at the other points. The points take a looser SCF tolerance than the default, which moved a test's energy by under 0.2 meV. Where the carrier leaves its orbital on the defect, the difference of the two curves is extended as a straight line. Levels have Kumagai and Oba's correction (Phys. Rev. B 89, 195205), and count from that method's own band edges. The ions beyond the cell are added, as a second vibration that a point charge displaces, to the relaxation energies, Huang–Rhys factors, light, barriers and cross-sections. Cross-sections follow Alkauskas, Yan and Van de Walle (Phys. Rev. B 90, 075202), on each method's anharmonic curves. All take HSE06's electron–phonon coupling with the bands within 26 meV of the edge, uncorrected for the cell's charge, and a point charge's Sommerfeld factor at HSE06's harmonic mean mass. That analysis is by our own code. There is no spin–orbit coupling, dispersion term, vibrational entropy or narrowing of the gap by vibrations.", "lab_check": {"result": "This kind missed most of the marks that were set before it was compared with measurements. Only its levels passed. The figures are HSE06's, mostly for Si, Ge and GaN, and no gate oxide or silicon nitride was checked.", "levels": "Passed in HSE06 and DD-r²SCAN, and missed in the other two. 55 of 57 were found, and missed by 0.13 eV on average (10% of the gap), and by up to 0.67. DD-r²SCAN's missed by 0.13, HISS's by 0.18 and r²SCAN's by 0.28. Differences within a host missed by 0.14 eV, which is 90% of their mean size, though those over 0.2 eV had the right sign in 93% of pairs. The only three in oxides (Ga₂O₃ and ZnO) were all about 0.4 eV too shallow (34 to 71% of their depth). HSE06's gaps of GaN and AlN are 8% too narrow, and the other hybrids' 5 to 16% too wide. Oxides' gaps may be further off.", "relaxation_energies": "Missed. 20 were too large by 0.17 eV on average (53% of the measured mean), as an offset and not a factor, and the other hybrids' were larger still. In GaN about 0.07 eV of that comes from how the measured ones are defined. Changes within a host were good to 28%, and those over 0.1 eV had the right sign in 96% of pairs. Ten phonon energies were 37% too low, largely as they leave out the ions beyond the cell.", "light": "Missed. All 16 energies were too low, by 0.45 eV on average (17%; DD-r²SCAN's missed by 12% and HISS's by 11%) and by up to 1.3 in ZnO, though changes over 0.2 eV within a host all had the right sign. Ten widths in GaN were within 11% on average, but their order was unreliable.", "cross_sections": "Missed badly. 30 of 44 got a value. The 16 that release under three times their relaxation energy were off by a median factor of 10, and by up to 10⁵. The other 14 were off by a median factor of about 6,000, and by up to 10¹⁰ or more, nearly all too low, as were all 7 at attractive centres.", "barriers": "Missed. The cross-sections' own had a value for only 11, which missed by 0.02 eV on average, or as much as their size. Of the 16 classical barriers on the curves, 8 were under 0.1 eV, and the rest were 0.12 to 2.3 eV. So a high barrier or a small cross-section here doesn't show that the real capture is slow."}, "known_error": "A random sample, of 69 levels of 25 defects, was repeated in HSE06 in a cell about twice as large, at one k-point. In gaps over 2 eV the levels moved by 0.3% of the gap on average, the relaxation energies by 1.5% of their mean and the barriers by 5% of theirs. In narrower gaps those were 1.3%, 7% and 27%, the last mostly in a few cases. Cross-sections typically moved under twofold, but at worst by over 10⁵ (in Ge). By the later, fuller set of those repeats, about one in nine distances between the minima, and one in seven Huang–Rhys factors, moved by 10% or more. Searching 26 crossings in all coordinates changed their barriers by about 20% of their mean, and lowered 5 by over 0.1 eV. In a small cell, VASP's HSE06 repeated 172 sums of the two relaxation energies to 0.3% of their mean in the wider gaps, and to 0.5% in the narrower. In one more it ended in another electronic state, and was 55% higher. A barrier that rests on an extended curve is rough. Searching 61 defects again, with three times the random moves, found a lower state at 7 of their 183 stable charges (4%).", "definitions": "Q is the mass-weighted distance along the straight line from the higher charge's minimum (x = 0) to the lower's (x = 1). A charge's relaxation energy is its energy at the other's structure above its own minimum. Its phonon energy is from the cell's curvature along Q about that minimum, and its Huang–Rhys factor counts the phonons in its relaxation. A barrier on the curves is the least classical energy at which the two states meet, with the carrier at its band's edge. Tunnelling or a crossing off the line can make a real activation energy far lower, and a repulsive centre's field adds to it. Marcus's is (released − λ)²/4λ, for the mean relaxation energy λ, where the two are within twofold. A capture is inverted if it releases more than the final charge's relaxation energy. Light's energies are vertical ones, between the level and that band's edge. They're given where they lie in the gap and both charges keep the carrier on the defect, and don't show that it glows. A width is at half height, for a Gaussian. It takes one vibration along the line for all those in the cell, and so is narrower than they would give wherever soft and stiff ones both take part. A cross-section is for direct capture by many phonons alone, into one final structure, and is the coefficient over √(3kT/m), with the density-of-states mass. It leaves out capture through excited or hydrogen-like states, other vibrations, Auger capture and light, so a real one can be far larger. The carrier is taken to be in its band, though many oxides trap holes by themselves. A host's atom between the sites, with an empty site beside it, has sometimes just swung aside by about 1 Å, with its bonds whole. A small v is a vacancy.", "notes_with_values_in_HSE06_unless_they_name_another_method": ["Some of these results are doubtful; see the notes after them."], "band_gap_eV": {"HSE06": 3.21, "DD-r²SCAN": 3.69, "HISS": 4.06, "r²SCAN": 2.36}, "level_above_valence_band_eV": {"HSE06": 2.42, "DD-r²SCAN": 2.61, "HISS": 2.88, "r²SCAN": 1.78}, "distance_between_the_minima_u½Å": {"HSE06": 3.42, "DD-r²SCAN": 3.46, "HISS": 3.42, "r²SCAN": 3.45}, "longest_move_of_an_atom_Å": {"HSE06": 0.25, "DD-r²SCAN": 0.25, "HISS": 0.25, "r²SCAN": 0.25}, "part_of_each_relaxation_energy_from_ions_beyond_the_cell_eV": 0.14, "states": [{"charge": 2, "net_spin_μB": 1, "structure_in_HSE06": "One P lies between the sites, with 2 N at 1.58 to 1.73 Å and 3 Ga at 2.26 to 2.44 Å. Of the host's other atoms, these have drawn apart: Ga–N from 1.95 to 3.01 Å, Ga–N from 1.95 to 2.92 Å and N–Ga from 1.95 to 2.93 Å.", "relaxation_energy_eV": {"HSE06": 1.06, "DD-r²SCAN": 1.11, "HISS": 1.18, "r²SCAN": 0.99}, "phonon_energy_meV": {"HSE06": 25, "DD-r²SCAN": 26, "HISS": 27, "r²SCAN": 24}, "Huang_Rhys_factor": {"HSE06": 38.0, "DD-r²SCAN": 39.0, "HISS": 40.0, "r²SCAN": 37.0}}, {"charge": 1, "net_spin_μB": 2, "structure_in_HSE06": "One P lies 0.86 Å from a 4-fold site of N, with 2 N at 1.57 to 1.70 Å and 3 Ga at 2.24 to 2.50 Å. Of the host's other atoms, these have drawn apart: Ga–N from 1.95 to 3.07 Å, Ga–N from 1.95 to 3.06 Å and N–Ga from 1.95 to 2.97 Å.", "relaxation_is_a_rough_one_from_an_extended_curve_in": "HSE06, DD-r²SCAN and r²SCAN", "relaxation_energy_eV": {"HSE06": 0.93, "DD-r²SCAN": 1.01, "HISS": 1.05, "r²SCAN": 0.87}, "phonon_energy_meV": {"HSE06": 27, "DD-r²SCAN": 27, "HISS": 28, "r²SCAN": 26}, "Huang_Rhys_factor": {"HSE06": 31.0, "DD-r²SCAN": 34.0, "HISS": 34.0, "r²SCAN": 30.0}}], "electron_capture": {"reaction": "P_N–N_i(+2) + e⁻ → P_N–N_i(+1)", "centre": "attractive", "energy_released_eV": {"HSE06": 0.8, "DD-r²SCAN": 1.08, "HISS": 1.18, "r²SCAN": 0.59}, "barrier_rests_on_an_extended_curve_in": "HSE06, DD-r²SCAN, HISS and r²SCAN", "barrier_on_the_curves_eV": {"HSE06": 0.01, "DD-r²SCAN": 0.0, "HISS": 0.01, "r²SCAN": 0.03}, "Marcus's_barrier_eV": {"HSE06": 0.01, "DD-r²SCAN": 0.0, "HISS": 0.0, "r²SCAN": 0.03}, "emitted_light_eV": {"HISS": 0.12}, "absorbed_light_that_frees_the_carrier_eV": {"HSE06": 1.86, "DD-r²SCAN": 2.19, "HISS": 2.36, "r²SCAN": 1.58}, "doubts_on_the_cross_section": "A value over 2.1e-13 cm² passes what s-wave scattering allows at 300 K, so it only shows that the capture is very fast.", "direct_multiphonon_cross_section_at_300_K_cm²": {"HSE06": 2.5e-12, "DD-r²SCAN": 3.3e-12, "HISS": 3.2e-12, "r²SCAN": 1.2e-12}, "its_range_among_the_hybrids_in_decades": 0.1, "in_HSE06": {"coupling_eV_per_u½Å": 0.13, "coupling_taken_at": "P_N–N_i(+1)", "Sommerfeld_factor_at_300_K": 15.0, "coefficient_at_300_K_cm³_per_s": 6.6e-05, "cross_section_cm²": {"150 K": 5.9e-12, "450 K": 1.5e-12}, "its_activation_energy_near_300_K_eV": -0.03}}, "hole_capture": {"reaction": "P_N–N_i(+1) + h⁺ → P_N–N_i(+2)", "centre": "repulsive", "energy_released_eV": {"HSE06": 2.42, "DD-r²SCAN": 2.61, "HISS": 2.88, "r²SCAN": 1.78}, "barrier_rests_on_an_extended_curve_in": "HSE06, DD-r²SCAN and r²SCAN", "Marcus's_barrier_eV": {"HSE06": 0.51, "DD-r²SCAN": 0.56, "HISS": 0.7, "r²SCAN": 0.19}, "emitted_light_eV": {"HSE06": 1.36, "DD-r²SCAN": 1.5, "HISS": 1.7, "r²SCAN": 0.78}, "its_width_at_0_K_eV": {"HSE06": 0.45, "DD-r²SCAN": 0.46, "HISS": 0.48, "r²SCAN": 0.42}, "absorbed_light_that_frees_the_carrier_eV": {"HISS": 3.94}, "direct_multiphonon_cross_section_at_300_K_cm²": {"HSE06": 4.3e-23, "DD-r²SCAN": 5.4e-24, "HISS": "under 1e-24", "r²SCAN": 6.9e-20}, "in_HSE06": {"coupling_eV_per_u½Å": 0.025, "coupling_taken_at": "P_N–N_i(+1)", "Sommerfeld_factor_at_300_K": 0.0056, "coefficient_at_300_K_cm³_per_s": 4.3e-16, "cross_section_cm²": {"150 K": "under 1e-24", "450 K": 1e-21}, "its_activation_energy_near_300_K_eV": 0.2}}, "agreement_between_methods": {"the_level_lies": {"in the gap's upper half": "HSE06, DD-r²SCAN, HISS and r²SCAN"}, "the_lower_barrier_on_the_curves_is": {"the electron's": "HSE06, DD-r²SCAN, HISS and r²SCAN"}, "the_electron's_capture_is": {"not inverted": "HSE06 and r²SCAN", "inverted": "DD-r²SCAN and HISS"}, "the_hole's_capture_is": {"inverted": "HSE06, DD-r²SCAN, HISS and r²SCAN"}, "range_of_λ_among_the_hybrids_as_percent_of_its_mean": 12}, "atoms_in_HSE06": {"orbital_that_takes_the_carrier": "By Löwdin's projections at x = 0.5 and one k-point, which can make like atoms differ, it has 32% on Ga4 (mostly p), 11% on Ga3 (mostly p), 7% on N2 (mostly s), 6% on N4 (mostly p) and 6% on N3 (mostly p), and 12% on the half of the atoms that is furthest from the defect.", "bonds_and_near_distances_that_change_most_Å_from_+2_to_+1": ["Ga3–N1 1.910 → 1.997", "Ga4–N5 1.868 → 1.946", "Ga3–P1 2.437 → 2.505", "N4–Ga4 1.875 → 1.941", "Ga4–N3 1.880 → 1.943", "Ga5–N4 1.987 → 1.927"], "columns": "atom | place at x = 0, in Å from the defect's middle | move to x = 1, in Å | moments at x = 0 and 1, in μB | Bader charges likewise", "nearest_atoms": ["P1 | 0.00 0.00 0.00 | -0.06 -0.16 0.01 | 0.23 0.24 | 1.39 1.39", "N1 | 0.64 -1.26 0.70 | 0.07 0.00 0.13 | 0.31 0.34 | -1.85 -1.83", "N2 | 1.10 1.32 0.23 | -0.20 -0.08 -0.11 | 0.02 0.10 | -1.86 -1.86", "Ga1 | -1.97 0.19 1.09 | -0.02 -0.02 -0.01 | 0.08 0.08 | 1.53 1.52", "Ga2 | -0.04 -0.92 -2.12 | -0.01 -0.03 0.00 | 0.06 0.08 | 1.58 1.55", "Ga3 | 2.07 -0.14 1.28 | 0.04 0.24 -0.05 | 0.01 0.14 | 1.67 1.55", "Ga4 | 3.45 2.85 1.07 | -0.13 -0.16 -0.01 | 0.00 0.29 | 1.61 1.26", "N3 | 3.17 2.72 2.93 | 0.04 0.04 0.07 | 0.00 0.08 | -1.67 -1.67", "N4 | 4.79 1.78 0.33 | 0.08 0.01 0.00 | 0.00 0.08 | -1.67 -1.67", "N5 | 3.17 4.54 0.33 | 0.01 -0.04 0.03 | 0.00 0.03 | -1.67 -1.67", "Ga5 | 6.41 2.73 0.97 | 0.01 0.01 0.01 | 0.00 0.01 | 1.68 1.69"]}, "curves_in_HSE06": {"columns": "x | Q in u½Å | the cell's energy in eV above its own minimum, of P_N–N_i(+2) | of P_N–N_i(+1). Brackets mark a point that the curve leaves out, as one charge's electrons are changing their state there or before it, and a dash one that wasn't obtained.", "points": ["-1.77 | -6.06 | 2.594 | –", "-1.29 | -4.40 | 1.392 | –", "-0.83 | -2.84 | 0.593 | –", "-0.39 | -1.35 | 0.136 | (1.103)", "0.00 | 0.00 | 0.000 | (0.743)", "0.25 | 0.86 | 0.056 | 0.464", "0.50 | 1.71 | 0.227 | 0.222", "0.75 | 2.57 | 0.513 | 0.059", "1.00 | 3.42 | 0.916 | 0.000", "1.39 | 4.76 | 1.777 | 0.162", "1.74 | 5.97 | (2.628) | 0.620", "2.10 | 7.17 | – | 1.420", "2.45 | 8.38 | – | 2.629"]}, "host_crystal": {"primitive_cell_Å": ["3.1839 0.0000 0.0000", "-1.5920 2.7574 0.0000", "0.0000 0.0000 5.1846"], "supercell_matrix": [[3, -1, 1], [-2, -3, 2], [1, -2, -2]], "nearest_image_Å": 12.6, "means_over_directions_in_r²SCAN": {"optical_permittivity": 5.43, "static_permittivity": 9.95, "mean_longitudinal_optical_phonon_meV": 91}, "masses_of_one_band_and_valley_in_HSE06": {"electron": {"density_of_states": 0.2, "harmonic_mean": 0.2}, "hole": {"density_of_states": 1.4, "harmonic_mean": 0.51}}}, "notes_on_the_results": {"notes_with_values_in_HSE06_unless_they_name_another_method": ["In P_N–N_i(+2), P has left its site.", "P_N–N_i(+2) is never the lowest charge if another defect of the same atoms counts at +3 (a negative U), by at least 0.36 eV: +3 and +1 are equal at 1.54 eV from the valence band's edge.", "This P_N–N_i(+1) lies 1.24 eV above the lowest that was found at that charge, and so is metastable. The level between the two charges' lowest states is at 1.18 eV from the valence band's edge.", "At the other charge's structure P_N–N_i(+1) has a lower electronic state than the one whose values are given: by 1.32 eV in HISS (net spin 0 μB)."]}, "run_times": ["HSE06 relaxation and search for lower electronic states in our DFT code, 4 runs (157 atoms): 20 to 72 s each on one H100.", "HSE06 in our DFT code: both charges' relaxations, the points of both curves, and the searches for lower electronic states (157 atoms): 207 s on one H100.", "HSE06 relaxation of the perfect supercell, and band edges in the primitive cell, in our DFT code (156 atoms): 19 s on one H200.", "HSE06 electron–phonon couplings with the band edges in our DFT code (157 atoms): 163 s on one H100.", "DD-r²SCAN in our DFT code: both charges' relaxations, the points of both curves, and the searches for lower electronic states (157 atoms): 226 s on one H100.", "DD-r²SCAN relaxation of the perfect supercell, and band edges in the primitive cell, in our DFT code (156 atoms): 17 s on one H200.", "HISS in our DFT code: both charges' relaxations, the points of both curves, and the searches for lower electronic states (157 atoms): 259 s on one H100.", "HISS relaxation of the perfect supercell, and band edges in the primitive cell, in our DFT code (156 atoms): 28 s on one H200.", "r²SCAN in our DFT code: both charges' relaxations, the points of both curves, and the searches for lower electronic states (157 atoms): 1,354 s on 32 vCPUs (AMD EPYC 9755).", "r²SCAN relaxation of the perfect supercell, and band edges in the primitive cell, in our DFT code (156 atoms): 12 s on one H200."]}